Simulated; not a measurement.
{"formula": "CaGdCuS3", "space_group": "Cmcm", "property": "altermagnetism and spin splitting", "method": {"name": "r²SCAN", "program": "dft", "known_error": "Its classing of a given order agreed with a second analysis for all 137 antiferromagnets in our tests, and r²SCAN overstated the largest splitting by 40% in the one metal that we set against photoemission (Yang et al., arXiv:2405.12575)."}, "notes": ["These values belong to the calculated collinear order, which may well not be the real one, and another order would have others.", "The remaining notes are on the crystal's structure and ground state.", "The gap in r²SCAN is typically 20 to 30% too narrow, by our tests.", "r²SCAN can choose the wrong magnetic order, or give one to a crystal that really has none."], "caution": "Some of these results are doubtful; see the notes after them.", "values": {"is_altermagnet": true, "largest_spin_moment_within_a_sphere_μB": 6.96, "wave_type": "d", "mean_splitting_in_the_top_1_eV_of_filled_states_eV": 0.009, "mean_splitting_in_the_bottom_1_eV_of_empty_states_eV": 0.004, "largest_splitting_in_those_filled_states_eV": 0.065, "is_clearly_below_other_sorts_of_order": false, "best_other_order_less_best_altermagnet_meV_per_magnetic_atom": 0.0}, "structure": {"cell": {"a": 3.865, "b": 12.571, "c": 10.37}, "sites": [["Ca", "4c", 0, 0.2461, 0.25], ["Gd", "4a", 0, 0, 0], ["Cu", "4c", 0, 0.5231, 0.25], ["S", "4c", 0, 0.9145, 0.25], ["S", "8f", 0, 0.3591, 0.5791]], "relaxed_in": "r²SCAN", "starting_structure": "a calculated one from the Alexandria database"}, "ground_state": {"method": "r²SCAN", "program": "dft", "energy_above_hull_meV_per_atom": 8, "magnetic_order": "antiferromagnetic", "kind_of_order_is_decided_in_this_method": false}, "notes_on_the_results": {"notes": ["In the calculated order, spins are parallel out to 3.86 Å, and opposed in all of the Gd–Gd pairs at 5.18 Å and in all at 6.47 Å. The real crystal's pattern can be another.", "It is an altermagnet, of d-wave type. No translation or inversion takes one spin's atoms to the other's, but a twofold rotation does. So the two spins' bands are split, with a sign that changes across two surfaces through Γ. Of the orders that were searched, the best that isn't an altermagnet lies within 0.5 meV per Gd of it, which is too close to rank. That compares the best order of each sort on the structure and k-points of the search's rougher runs, and so leaves out what each gains by relaxing. An order that alternates from cell to cell is no altermagnet. For each of the 5 distinct ways to double the cell, the one that is most like this order was also run, with no atom moved from this order's own relaxed structure. The lowest of those, which alternates across the (010) planes, lies within 0.5 meV per Gd of it, which is too close to rank. The energy that is given for the best other order counts the lowest of the doubled cells too.", "The splittings leave out spin–orbit coupling, and are between each band and the same band of the other spin at its k-point. A mean splitting is over a mesh of 251 k-points that is skewed to keep off the planes where symmetry allows no splitting. The largest splitting found in the top 1 eV of the filled states is 0.065 eV, between −0.31 and −0.25 eV from the valence top, at a point near k = (0, 0.25, 0.25). Bands are paired in order of energy, which understates a splitting where they cross. Here k is in the reciprocal axes of the conventional cell.", "The remaining notes are on the crystal's structure and ground state.", "The magnetic order is undecided, since the lowest states are too close to rank with confidence.", "The gap depends on the order: in r²SCAN and on the same k-points, another state, with a net moment of 7.0 μB per formula unit, has a gap that is 0.23 eV narrower."]}, "run_times": {"this_property": ["r²SCAN single point with band energies (12 atoms, 180 k-points, bands at 125 k-points, spin-polarised): 45 s on 16 vCPUs (Intel Xeon).", "r²SCAN single point, 6 runs (spin-polarised): from 11 s (12 atoms, 96 k-points) to 48 s (24 atoms, 48 k-points) on 16 vCPUs, summing to 3.0 min.", "Together these used 60 vCPU-minutes."]}}